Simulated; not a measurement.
{"formula": "NbOs2Ir", "space_group": "P4/mmm", "property": "relaxed structure and formation energy", "method": {"name": "r²SCAN", "program": "dft", "known_error": "On alloys and other crystals with few anions or none in our tests, it missed measured formation enthalpies by 0.05 eV per atom and volumes by 1.5% on average. Its competing phases and elements may have used any of our builds. Put on one zero, their energies agreed within 0.13 meV per atom in nine of ten, but about one magnetic run in fifty ended in another state."}, "notes": ["A learned potential took the relaxation's first steps, and DFT finished it. No distortion of lower symmetry was looked for, except any that an order of spins or orbitals brings, so the crystal may be unstable against one.", "The values with spin–orbit coupling rest on a further run, with no atom moved. All the others leave it out.", "The hull is built from a list of measured and predicted phases of these elements, in the same method. Most of those were relaxed by a learned potential and then loosely by DFT, which in a few left the potential's cell as it was.", "In our tests the cohesive energies of 22 transition metals missed by 0.4 eV per atom on average, and a compound carries its elements' errors in proportion.", "The states at the Fermi level are averaged over about 0.1 eV.", "The formation energy is relative to bcc Nb, hcp Os and fcc Ir."], "values": {"formation_energy_eV_per_atom": -0.305, "energy_above_hull_meV_per_atom": 24, "cohesive_energy_eV_per_atom": 7.75, "band_gap_eV": 0.0, "states_at_fermi_level_per_eV_per_atom": 0.81, "unenhanced_sommerfeld_coefficient_mJ_per_K2_per_mol_of_atoms": 1.91, "density_g_per_cm3": 18.6, "volume_Å3_per_atom": 14.85, "magnetic_order": "none", "formation_energy_with_spin_orbit_eV_per_atom": -0.308, "band_gap_with_spin_orbit_eV": 0.0, "states_at_fermi_level_with_spin_orbit_per_eV_per_atom": 0.78, "dimensions_of_bonding": 3, "is_polar": false, "nearest_neighbours_Å": {"Nb–Ir": 2.76, "Os–Os": 2.76}, "neighbours": {"Nb": "4 Ir at 2.76 Å and 8 Os at 2.76 Å [cuboctahedron]", "Os": "4 Os at 2.76 Å, 4 Nb at 2.76 Å and 4 Ir at 2.76 Å [cuboctahedron]", "Ir": "4 Nb at 2.76 Å and 8 Os at 2.76 Å [cuboctahedron]"}, "shortest_distances_of_other_pairs_Å": {"Nb–Nb": 3.9, "Ir–Ir": 3.9}, "lowest_mixture_of_other_formulas": [{"formula": "Nb5Os4Ir9", "space_group": "Cmmm", "share_of_atoms": 0.5, "formation_energy_eV_per_atom": -0.526, "structure_is_from": "our own calculations"}, {"formula": "NbOs3", "space_group": "C2/m", "share_of_atoms": 0.389, "formation_energy_eV_per_atom": -0.147, "structure_is_from": "our own calculations"}, {"formula": "NbOs7", "space_group": "Fmm2", "share_of_atoms": 0.111, "formation_energy_eV_per_atom": -0.078, "structure_is_from": "our own calculations"}], "energy_above_that_mixture_meV_per_atom": 24}, "structure": {"cell": {"a": 3.897, "c": 3.912}, "sites": [["Nb", "1a", 0, 0, 0], ["Os", "2e", 0, 0.5, 0.5], ["Ir", "1c", 0.5, 0.5, 0]], "relaxed_in": "r²SCAN", "before_relaxation": {"source": "a calculated one from the Alexandria database", "space_group": "P4/mmm", "cell": {"a": 3.915, "c": 3.954}, "sites": [["Nb", "1a", 0, 0, 0], ["Os", "2e", 0, 0.5, 0.5], ["Ir", "1c", 0.5, 0.5, 0]]}}, "notes_on_the_results": {"notes": ["Another structure of this formula, one from our own calculations in space group Cm, lies 12 meV per atom below the crystal. That structure has a formation energy of −0.317 eV per atom and 14.9 Å³ per atom, and is listed with 8 atoms in its primitive cell. On its own mesh of k-points, that structure's gap is zero in r²SCAN.", "No lower state came from starting with parallel or opposed spins. The first, coarse run had moments, which died in the relaxation."]}, "run_times": {"relaxation_and_ground_state": ["The learned potential PET-MAD, first guess at the structure, which DFT may not use (4 atoms): 13 s on 4 vCPUs (AMD EPYC).", "r²SCAN single point, 11 runs: from 5 s (4 atoms, 600 k-points, light settings) to 21 s (8 atoms, 300 k-points, spin-polarised, light settings) on 4 vCPUs (Intel Xeon), summing to 2.0 min.", "r²SCAN relaxation, 2 runs (4 atoms, 588 k-points, spin-polarised, 4 steps): 17 to 18 s each on 4 vCPUs (Intel Xeon).", "r²SCAN relaxation (4 atoms, 3,528 k-points, 4 steps): 12 s on 16 vCPUs (Intel Xeon).", "r²SCAN single point with band energies (4 atoms, 686 k-points, bands at 326 k-points): 17 s on 4 vCPUs (Intel Xeon).", "r²SCAN single point with density of states (4 atoms, 2,662 k-points): 19 s on 4 vCPUs (Intel Xeon).", "r²SCAN+SOC single point with density of states (4 atoms, 2,662 k-points): 20 s on 16 vCPUs (Intel Xeon).", "Together these used 22 vCPU-minutes."]}}